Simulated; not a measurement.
{"formula": "Ca3Fe2Si3O12", "space_group": "Ia-3d", "property": "relaxed structure and ground state", "method": {"name": "RPBE", "program": "dft", "in_general": "The crystal is relaxed with density functional theory in a plane-wave PAW code, using RPBE, a GGA functional, with spin. DFT starts from a learned potential's guess (PET-MAD or PET-OMat) where that lies near the starting structure, and from the starting structure too where the guess goes far. A few collinear magnetic orders are tried wherever a moment survives, and the relaxation keeps the starting symmetry unless such an order lowers it. All this is at 0 K, for perfectly ordered crystals, without zero-point energy, spin–orbit coupling, a Hubbard U or long-range dispersion forces."}, "values": {"volume_Å3_per_atom": 11.69, "density_g_per_cm3": 3.61, "formation_energy_eV_per_atom": -2.382, "band_gap_eV": 1.1, "least_direct_gap_eV": 1.12, "magnetic_order": "antiferromagnetic", "net_spin_moment_μB_per_formula_unit": 0.0, "largest_atomic_spin_moment_μB": 3.88}, "structure": {"cell": {"a": 12.321}, "sites": [["Ca", "24c", 0.125, 0, 0.25], ["Fe", "16a", 0, 0, 0], ["Si", "24d", 0.375, 0, 0.25], ["O", "96h", 0.0394, 0.0479, 0.6563]], "relaxed_in": "RPBE", "starting_structure": "a measured one from the Crystallography Open Database", "before_relaxation": {"space_group": "Ia-3d", "cell": {"a": 12.064}, "sites": [["Ca", "24c", 0.125, 0, 0.25], ["Fe", "16a", 0, 0, 0], ["Si", "24d", 0.375, 0, 0.25], ["O", "96h", 0.0393, 0.0486, 0.6554]]}}, "measured": ["Measured at an unlisted temperature: a = 12.064 Å (Pilati et al., Acta Crystallographica B, 1996; COD 2101484). The relaxed volume is 6.5% larger. In the measured cell, the relaxed fractional coordinates put every atom within 0.02 Å of its measured place."], "notes_on_the_results": {"notes": ["Relaxed Ca₃Fe₂Si₃O₁₂: space group Ia-3d, 80 atoms in the primitive cell, 11.69 Å³ per atom, 3.61 g/cm³", "Neighbours: Ca has 8 O (4 at 2.41 and 4 at 2.57 Å). Fe has 6 O at 2.07 Å [FeO₆ octahedron]. Si has 4 O at 1.67 Å [SiO₄ tetrahedron, angles 102 to 113°]. O has 1 Si at 1.67 Å, 1 Fe at 2.07 Å (Si–O–Fe 134°) and 2 Ca at 2.41 and 2.57 Å. The shortest Ca–Si distance is 3.08 Å, Ca–Fe 3.44 Å, Fe–Si 3.44 Å, Ca–Ca 3.77 Å and Si–Si 3.77 Å.", "Formation energy: −2.382 eV per atom, from fcc Ca (space group Fm-3m), ferromagnetic bcc Fe (space group Im-3m), Si (space group Fd-3m) and O₂ molecules.", "Magnetism: antiferromagnetic, with no net moment. Spins are opposed in half of the Fe–Fe pairs at 5.34 Å and in all at 6.16 Å. The spins form (111) layers 1.8 Å apart, two up and two down. The moments within atomic spheres, whose radii are about 0.4 of each atom's shortest bond and so grow with it, are Fe ±3.88, O ±0.09 μB.", "This is the lowest state found from 16 collinear starts. On the structure relaxed from parallel spins, rougher runs with fewer k-points give the states these energies in meV per Fe, by the share of Fe–Fe pairs that are opposed: this order (half at 5.34 Å and all at 6.16 Å), −23; half at 5.34 Å and 2/3 at 6.16 Å, −18.2; 5/8 at 5.34 Å and half at 6.16 Å, −17.6; half at 5.34 Å and 7/12 at 6.16 Å, −16.9; all at 5.34 Å and none at 6.16 Å, −16.2; parallel, 0. With the full k-points, and relaxed only where that promised a gain, this state lies 23 meV per Fe below parallel spins. This order promised next to none, so its structure is the one to which the parallel start relaxed. The list leaves out further states, from −15.9 up.", "Band gap (RPBE): 1.10 eV, indirect. The least direct gap is 1.12 eV. That is in the zone of the magnetic cell, which is twice as large as the crystal's primitive cell and folds its bands."]}, "run_times": {"this_calculation": ["The learned potential PET-OMat, first guess at the structure, which DFT may not use (80 atoms): 8 s on 4 vCPUs (Intel Xeon).", "RPBE single point, 21 runs (spin-polarised): from 12 s (80 atoms, 3×3×3 k-mesh, light settings) to 3.0 min (160 atoms, 32 k-points) on 16 vCPUs, summing to 15 min.", "RPBE single point (80 atoms, 3×3×3 k-mesh, light settings): 16 s on 4 vCPUs (AMD EPYC).", "RPBE relaxation (80 atoms, 3×3×3 k-mesh, spin-polarised, 6 steps): 1.7 min on 16 vCPUs (Intel Xeon).", "RPBE single point with band energies, 2 runs (160 atoms, 32 k-points, spin-polarised): 2.0 min (bands at 6 k-points) and 2.0 min (bands at 4 k-points) on 16 vCPUs (AMD EPYC).", "Together these used 5.6 vCPU-hours."]}}